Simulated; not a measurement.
{"kind": "the pinning of a ferroelectric domain wall by a point defect", "material": "AlN", "phase": "wurtzite (P6₃mc), whose non-polar parent has flat hexagonal layers. That phase is assumed, and needn't be the stable one, nor switch in practice", "condition": "a bulk crystal strained across its polar axis, by +4% in both directions, with c relaxed, as in a film", "wall": "180° wall on (21-30), an IDB* with a kink every 2½ cells, whose step moves those kinks", "defect": "Sc in place of Al, neutral", "site": "at (0.333, 0.667, 0) of the non-polar parent's cell", "method": "Plane-wave PAW DFT at 0 K, with no applied field and no zero-point energy, in our DFT code, whose builds are named with the runs below. The main method is r²SCAN+rVV10, on whose forces the structures were relaxed. The periodic cell has 216 sites and two walls, and is 29 Å long. Its vectors are held at the clean cell's, midway through a step. The defect repeats every 8.5 Å along the wall, one to 83 Å², and every energy is for that area. One wall was put at 8 places, 1.1 Å apart. At each, the defect began on its own site, wherever the switching had carried that, and its diffusion wasn't searched. Deep in a domain the defect lies 8.8 Å or more from either wall. Each time DFT relaxed it, the learned potential PET-MAD then relaxed 11 shaken copies, and DFT tried the lowest other forms that it found, and those from the wall's other places, if any. A wall's stated distance leaves out any slide or lean of under a fifth of a step. At its lowest place, the host's moves and any empty site count from a clean cell whose wall lies only about there, which can shift them by 0.1 Å or more. A climbing elastic band joins each place to the next. It began on the clean wall's path, and on another too where PET-MAD found a lower one from other orders of the moving rows. The values in r²SCAN, PBEsol, LDA and HSE06 are single points on the main method's structures, stretched to each one's own lattice, which tend to agree better than separate relaxations would. VASP 6.6.1 repeated the main method's points, with its own PAW potentials at 600 eV, and a roughly converged run put another spin state of one structure 4.7 eV higher. Our DFT code's energies are on a shifted 2×2×1 k-mesh, at a cutoff of 540 eV (510 in HSE06). Its search for lower electronic states was on for each of those points, which were closed shells, without spin.", "numerical_checks": "For 55 cases in AlN, GaN and ZnO, a cell of 1.5 or 2 times the area, with longer columns, changed 54 bindings by 0.012 eV on average (7% of their mean size, and 0.15 eV at most, though some under 0.04 eV rose by half or more), and one by 0.22 eV, or 46% (GaN's N vacancy with a charge of +3, which took another form in the wider cell). But the barrier through the defect, less the clean wall's, fell in 46 of the 47 that have one, on average by about 100% of its mean size, and in nine enough to change its sign. For three defects in PbTiO₃, at 2.25 times the area, those two changes were 27% and 87%. For six at HfO₂'s Pbca wall, at twice the area, they were 7% and 104%, and for a charged vacancy the second changed sign. At another of HfO₂'s (010) walls three bindings fell by 8 to 38%, most for a charged vacancy that had held the wall partway through a step. So barriers, and such bindings, hold only for the cell that is named. Other walls of fluorites, and the niobates, hadn't been compared so. In 16 cases VASP's bindings on the same structures differed by 4% on average. Three times as many shaken copies changed none of 15 defects in AlN, HfO₂ and PbTiO₃ by over 1 meV, but shakes can miss a lower form altogether. Only fluorites can have had such starts, and the method says if they did. ", "series": ["The 180° wall on (21-30), an IDB* with a kink every 2½ cells, whose step moves those kinks, in AlN, a bulk crystal strained across its polar axis, by +4% in both directions, with c relaxed, as in a film, with a defect at (0.333, 0.667, 0) of the non-polar parent's cell, in a supercell of 216 sites, changing the defect", "The 180° wall on (21-30), an IDB* with a kink every 2½ cells, whose step moves those kinks, in AlN, with Sc in place of Al, neutral, at (0.333, 0.667, 0) of the non-polar parent's cell, changing the biaxial strain"], "lab_check": "No measured barrier or binding energy was found, nor any directly measured wall energy, so those are unchecked. The main method met five of six marks on walls' structure and gap, which were set beforehand. At GaN's (10-10) wall one domain's Ga layers lie 7.5 pm along c from the other's N layers, against a measured 8 ± 1 (7% less), and the wall expands by 4.7 pm, against 0 ± 4, which is the miss (1.7% of the planes' spacing; Labat et al., doi:10.1021/acsnano.5b03857). That plane is lower than (11-20), as is seen. The gap there is unchanged within 0.4%, where luminescence suggests a fall of 0.55% (arXiv:1607.04036). That met its mark only barely, so small changes of a gap shouldn't be trusted. In GaN with 31% Sc, the steps between facing columns are 2% larger for the metals, and 15% smaller for N, than those imaged in a film that its authors modelled at that share (arXiv:2312.08645).", "frame": "The wall lies in the xy plane, with the domain A above it and B below, and a step moves it upwards, so that B grows. From the non-polar parent, A's cations are shifted against its anions towards +x, and B's towards −x, and at a 90° wall both towards +z as well. A row is a line of atoms along x.", "meanings": "The binding energy is how far the lowest of the wall's places lies below the defect deep in the domain that it prefers. It's about zero or negative for a defect that repels the wall. The highest climb is the largest rise from any place to a later one as the wall passes, where steps beyond those calculated are taken to have the clean barrier.", "binding_energy_eV": {"r²SCAN+rVV10": 0.156, "r²SCAN": 0.15, "PBEsol": 0.154, "LDA": 0.162, "HSE06": 0.155, "r²SCAN+rVV10 in VASP": 0.156}, "energy_deep_in_B_less_that_deep_in_A_eV": {"r²SCAN+rVV10": 0.0, "r²SCAN": 0.0, "PBEsol": 0.0, "LDA": -0.001, "HSE06": 0.0, "r²SCAN+rVV10 in VASP": 0.003}, "clean_wall's_barrier_eV": {"r²SCAN+rVV10": 0.665, "r²SCAN": 0.678, "PBEsol": 0.581, "LDA": 0.598, "HSE06": 0.654, "r²SCAN+rVV10 in VASP": 0.672}, "barrier_of_the_step_through_the_defect_upwards_and_downwards_eV": {"r²SCAN+rVV10": [0.507, 0.513], "r²SCAN": [0.523, 0.529], "PBEsol": [0.435, 0.441], "LDA": [0.445, 0.45], "HSE06": [0.502, 0.508], "r²SCAN+rVV10 in VASP": [0.516, 0.52]}, "highest_climb_to_pass_the_defect_upwards_and_downwards_eV": {"r²SCAN+rVV10": [0.867, 0.821], "r²SCAN": [0.875, 0.828], "PBEsol": [0.767, 0.735], "LDA": [0.795, 0.761], "HSE06": [0.851, 0.81], "r²SCAN+rVV10 in VASP": [0.876, 0.828]}, "agreement": "The methods agree on the sign of the defect's binding energy to the wall, and span 7% of the largest value. The methods agree on the sign of the barrier of the step through the defect, as the mean of its two directions, less the clean wall's, and span 8% of the largest value. The methods agree on the sign of the highest climb to pass the defect, in the harder direction, less the clean wall's barrier, and span 8% of the largest value.", "as_the_wall_passes": {"states": ["defect deep in A", "wall 3.5 Å below the defect", "top of band 1", "wall 2.5 Å below the defect", "top of band 2", "wall 1.4 Å below the defect", "top of band 3", "wall 0.4 Å below the defect", "top of band 4", "wall 0.7 Å above the defect", "top of band 5", "wall 1.8 Å above the defect", "top of band 6", "wall 2.8 Å above the defect", "top of band 7", "wall 3.9 Å above the defect", "defect deep in B"], "energies_eV": {"r²SCAN+rVV10": [0.0, -0.009, 0.659, 0.013, 0.594, -0.156, 0.51, -0.14, 0.367, -0.146, 0.608, 0.025, 0.711, 0.017, 0.677, -0.006, 0.0], "r²SCAN": [0.0, -0.009, 0.671, 0.013, 0.611, -0.15, 0.529, -0.133, 0.39, -0.139, 0.626, 0.026, 0.725, 0.017, 0.69, -0.006, 0.0], "PBEsol": [0.0, -0.006, 0.575, 0.006, 0.502, -0.155, 0.425, -0.146, 0.289, -0.151, 0.509, 0.013, 0.612, 0.009, 0.586, -0.005, 0.0], "LDA": [0.0, -0.006, 0.593, 0.007, 0.514, -0.163, 0.434, -0.154, 0.291, -0.159, 0.52, 0.014, 0.632, 0.01, 0.604, -0.005, -0.001], "HSE06": [0.0, -0.007, 0.646, 0.01, 0.582, -0.156, 0.499, -0.141, 0.362, -0.147, 0.596, 0.021, 0.695, 0.013, 0.663, -0.005, 0.0], "r²SCAN+rVV10 in VASP": [0.0, -0.009, 0.665, 0.014, 0.602, -0.156, 0.517, -0.138, 0.378, -0.143, 0.617, 0.028, 0.72, 0.02, 0.685, -0.003, 0.003]}}, "in_r²SCAN+rVV10": {"clean_wall_energy_mJ_per_m2": 236, "single_domain": {"lattice_Å": {"a": 3.228, "c": 4.846}, "tensile_stress_GPa": {"a": 16.4, "c": 0.0}, "change_of_polarisation_as_the_wall_passes_by_Berry_phases_µC_per_cm2": 232.2}, "deep_in_A": {"Sc in place of Al": {"distances_to_the_nearest_counter_ions_Å": [2.09, 2.09, 2.09, 2.1, 2.72], "Bader_charge": 1.91}, "furthest_move_of_a_host_atom": "N, by 0.19 Å"}, "deep_in_B": {"Sc in place of Al": {"distances_to_the_nearest_counter_ions_Å": [2.09, 2.09, 2.09, 2.1, 2.72], "Bader_charge": 1.91}, "furthest_move_of_a_host_atom": "N, by 0.19 Å"}, "at_the_lowest_of_the_wall's_places": {"Sc in place of Al": {"distances_to_the_nearest_counter_ions_Å": [2.08, 2.08, 2.09, 2.16, 2.6], "Bader_charge": 1.91}, "furthest_move_of_a_host_atom": "N, by 0.19 Å"}}, "from_the_last_filled_level_to_the_first_empty_one_on_the_k-mesh_deep_in_A_deep_in_B_and_at_the_lowest_place_eV": {"r²SCAN+rVV10": [4.87, 4.87, 4.69], "HSE06": [5.63, 5.63, 5.58], "with_the_walls_and_no_defect": {"r²SCAN+rVV10": 4.87, "HSE06": 5.62}}, "structure_in_r²SCAN+rVV10": {"about": "The atoms within 3.9 Å of the defect at the lowest of the wall's places, in Å from it.", "atoms": ["Sc 0.000 0.000 0.000", "N -0.337 2.014 0.393", "N -0.340 -1.334 1.563", "N 0.124 -0.650 -1.983", "N 2.161 -0.003 -0.011", "N -2.602 0.009 0.021", "Al 2.037 -0.624 -1.847", "Al -2.223 1.904 0.371", "Al -2.226 -1.261 1.478", "Al 2.645 -1.212 1.400", "Al 2.649 1.818 0.341", "Al 0.223 -3.079 1.094", "Al 0.228 2.469 2.149", "Al 0.215 3.113 -1.043", "Al 0.224 -0.633 3.229", "Al -0.385 -2.435 -2.225", "Al -0.397 0.622 -3.271", "Al -2.784 -0.618 -1.845", "N -0.278 -3.623 -0.698", "N -0.297 1.213 3.536", "N 0.111 2.440 -2.878", "N 2.130 -3.051 1.066", "N 2.136 2.439 2.119", "N 2.133 -0.615 3.182", "N 2.148 3.057 -1.050"]}, "run_times": ["r²SCAN+rVV10 relaxation of the unit cell in our DFT code, with starts or steps proposed by the learned potential PET-MAD, and its Berry phases, 2 runs (4 atoms): 26 to 50 s each on 8 vCPUs (AMD EPYC).", "r²SCAN+rVV10 relaxations and elastic bands of a clean wall in our DFT code, with starts or steps proposed by the learned potential PET-MAD (108 atoms): 762 s on 8 vCPUs (AMD EPYC).", "r²SCAN+rVV10 single points in our DFT code, with a search for lower electronic states (108 atoms): 97 s on 8 vCPUs (AMD EPYC).", "r²SCAN+rVV10 relaxations and elastic bands of the clean wall in the defect's cell, in our DFT code, with starts or steps proposed by the learned potential PET-MAD (216 atoms): 2,131 s on 16 vCPUs (AMD EPYC).", "r²SCAN+rVV10 relaxations of the defect with the wall at one place, in our DFT code, with starts or steps proposed by the learned potential PET-MAD, 10 runs (216 atoms): 114 to 351 s each on 16 vCPUs (AMD EPYC, Intel Xeon).", "r²SCAN+rVV10 relaxations in our DFT code, where the defect's forms at the wall's places differed, from each other's: 5 s on 16 vCPUs (AMD EPYC).", "r²SCAN+rVV10 elastic bands of one step of the wall, in our DFT code, with starts or steps proposed by the learned potential PET-MAD, 7 runs (216 atoms): 485 to 1,370 s each on 16 vCPUs (AMD EPYC, Intel Xeon).", "r²SCAN+rVV10 single points in our DFT code, with a search for lower electronic states, 2 runs (216 atoms): 390 to 2,105 s each on 16 vCPUs (AMD EPYC).", "r²SCAN relaxation of the unit cell in our DFT code, with starts or steps proposed by the learned potential PET-MAD, and its Berry phases, 2 runs (4 atoms): 22 to 28 s each on 8 vCPUs (AMD EPYC).", "r²SCAN single points in our DFT code, with a search for lower electronic states, 2 runs (216 atoms): 291 to 3,184 s each on 16 vCPUs (AMD EPYC, Intel Xeon).", "PBEsol relaxation of the unit cell in our DFT code, with starts or steps proposed by the learned potential PET-MAD, and its Berry phases, 2 runs (4 atoms): 20 to 32 s each on 8 vCPUs (AMD EPYC).", "PBEsol single points in our DFT code, with a search for lower electronic states, 2 runs (216 atoms): 179 to 481 s each on 16 vCPUs (AMD EPYC, Intel Xeon 6975P-C).", "LDA relaxation of the unit cell in our DFT code, with starts or steps proposed by the learned potential PET-MAD, and its Berry phases, 2 runs (4 atoms): 17 to 19 s each on 8 vCPUs (AMD EPYC).", "LDA single points in our DFT code, with a search for lower electronic states, 2 runs (216 atoms): 158 to 291 s each on 16 vCPUs (AMD EPYC).", "HSE06 relaxation of the unit cell in our DFT code, with starts or steps proposed by the learned potential PET-MAD, 2 runs (4 atoms): 19 to 23 s each on 8 vCPUs (AMD EPYC).", "HSE06 single points in our DFT code, with a search for lower electronic states, 2 runs (216 atoms): 3,358 to 7,911 s each on 16 vCPUs (AMD EPYC)."]}